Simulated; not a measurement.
{"formula": "CrTi3S8", "space_group": "R-3m", "property": "magnetic ground state among collinear orders", "method": {"name": "r²SCAN+rVV10", "program": "dft", "known_error": "On metals of V to Ni other than oxides and halides in our tests, it told rightly whether a magnet has a net moment or is an antiferromagnet in 82 of 96, made strong magnets' net moments 14% too large on average, and gave moments to 13 of 22 that have no magnetic order. Its competing phases and elements may have used any of our builds. Put on one zero, their energies agreed within 0.13 meV per atom in nine of ten, but about one magnetic run in fifty ended in another state."}, "notes": ["The moments are spins alone, and a site's is that within a sphere whose radius is about 0.4 of its atom's shortest bond.", "A label such as S2 counts that element's sites, in the structure's order.", "Plain r²SCAN's moments in the antiferromagnetic metals that we tested were about right where the measured ones are large, but 1 to 2 μB too high where those are about 2 μB or less. Plain r²SCAN also gives moments, small or large, to many metals that have no magnetic order.", "Without a U, r²SCAN+rVV10 can turn an insulating sulfide or selenide with moments into a metal, as r²SCAN did GaV₄S₈ in our tests, though most such metals had no gap in HSE06 either."], "caution": "Some of these results are doubtful; see the notes after them.", "values": {"magnetic_order": "antiferromagnetic", "kind_of_order_is_decided_in_this_method": false, "net_moment_μB_per_formula_unit": 0.0, "site_moments_μB": {"Cr": [2.48, -2.48], "Ti": [0.03, -0.03], "S2": [0.04, -0.04], "S1": [0.03, -0.03]}, "list_of_orders": [{"order": "the ground state's order (spins opposed in none of the Cr–Cr pairs at 6.74 Å and all at 7.06 Å)", "energy_meV_per_magnetic_atom": -1.4}, {"order": "parallel spins", "energy_meV_per_magnetic_atom": 0}, {"order": "spins opposed in 2/3 of the Cr–Cr pairs at 6.74 Å and 1/3 at 7.06 Å", "energy_meV_per_magnetic_atom": 10.1}, {"order": "spins opposed in 2/3 of the Cr–Cr pairs at 6.74 Å and 2/3 at 7.06 Å", "energy_meV_per_magnetic_atom": 12.3}]}, "structure": {"cell": {"a": 6.735, "c": 17.757}, "sites": [["Cr", "3a", 0, 0, 0], ["Ti", "9e", 0.5, 0, 0], ["S", "6c", 0, 0, 0.2526], ["S", "18h", 0.165, 0.835, 0.0794]], "relaxed_in": "r²SCAN+rVV10", "starting_structure": "a calculated one from the Alexandria database"}, "ground_state": {"method": "r²SCAN+rVV10", "program": "dft", "energy_above_hull_meV_per_atom": 56}, "notes_on_the_results": {"notes": ["By their coarse meshes of k-points, the list's energies can be several meV off.", "The crystal's relaxation began in space group C2/m with 12 atoms in the primitive cell, and ended within 0.03 Å of the higher symmetry of space group R-3m.", "The magnetic order is undecided, since the lowest states are too close to rank with confidence. One of them has a net moment of 2.4 μB per formula unit, and the values are for another. Spins are parallel out to 6.73 Å, and opposed in all of the Cr–Cr pairs at 7.08 Å and in all at 9.77 Å. The spins form alternating (001) layers, 5.9 Å apart. With its spins parallel, the net moment is 2.43 μB per formula unit, which counts the spin outside the spheres too.", "This is the lowest state found from ten collinear starts. The list's distances and energies, per Cr, are from rougher runs with fewer k-points, on the structure relaxed from parallel spins. With the two compared states relaxed and with the full k-points, this state lies 1.5 meV per Cr below parallel spins. The list leaves out further states, from +14.5 up."]}}